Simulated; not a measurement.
{"formula": "Co3Al2Si3O12", "space_group": "Ia-3d", "property": "relaxed structure and ground state", "method": {"name": "optB88-vdW", "program": "VASP 6.6.1", "in_general": "The crystal is relaxed with density functional theory in VASP, a plane-wave PAW code, using optB88-vdW, a nonlocal van der Waals functional, with spin. DFT starts from a learned potential's guess (PET-MAD or PET-OMat) where that lies near the starting structure, and from the starting structure too where the guess goes far. A few collinear magnetic orders are tried wherever a moment survives, and the relaxation keeps the starting symmetry unless such an order lowers it. All this is at 0 K, for perfectly ordered crystals, without zero-point energy, spin–orbit coupling or a Hubbard U. VASP gives the energies, forces and stresses, and our own optimiser moves the atoms and the cell, with the stress corrected for the finite cutoff.", "caveats": ["This functional's exchange is a GGA's, which makes a magnetic insulator's gap far too narrow, or closes it. In our test rev-vdW-DF2 gave NiCl₂ 1.0 eV, where HSE06 gave 4.2."]}, "notes": ["This functional's exchange is a GGA's, which makes a magnetic insulator's gap far too narrow, or closes it. In our test rev-vdW-DF2 gave NiCl₂ 1.0 eV, where HSE06 gave 4.2."], "values": {"volume_Å3_per_atom": 9.53, "density_g_per_cm3": 4.42, "formation_energy_eV_per_atom": -2.388, "band_gap_eV": 1.09, "least_direct_gap_eV": 1.09, "magnetic_order": "antiferromagnetic", "net_spin_moment_μB_per_formula_unit": 0.0, "largest_atomic_spin_moment_μB": 2.55}, "structure": {"cell": {"a": 11.511}, "sites": [["Co", "24c", 0.125, 0, 0.25], ["Al", "16a", 0, 0, 0], ["Si", "24d", 0.375, 0, 0.25], ["O", "96h", 0.0336, 0.0521, 0.6527]], "relaxed_in": "optB88-vdW", "starting_structure": "a measured one from the Crystallography Open Database", "before_relaxation": {"space_group": "Ia-3d", "cell": {"a": 11.46}, "sites": [["Co", "24c", 0.125, 0, 0.25], ["Al", "16a", 0, 0, 0], ["Si", "24d", 0.375, 0, 0.25], ["O", "96h", 0.0336, 0.0512, 0.6529]]}}, "measured": ["Measured at an unlisted temperature: a = 11.460 Å (Ross et al., American Mineralogist 81, 61, 1996; COD 9001715). The relaxed volume is 1.3% larger. In the measured cell, the relaxed fractional coordinates put every atom within 0.02 Å of its measured place."], "notes_on_the_results": {"notes": ["Relaxed Co₃Al₂Si₃O₁₂: space group Ia-3d, 80 atoms in the primitive cell, 9.53 Å³ per atom, 4.42 g/cm³", "Neighbours: Co has 8 O (4 at 2.22 and 4 at 2.33 Å). Al has 6 O at 1.90 Å [AlO₆ octahedron]. Si has 4 O at 1.65 Å [SiO₄ tetrahedron, angles 101 to 114°]. O has 1 Si at 1.65 Å, 1 Al at 1.90 Å (Si–O–Al 130°) and 2 Co at 2.22 and 2.33 Å. The shortest Co–Si distance is 2.88 Å, Co–Al 3.22 Å, Al–Si 3.22 Å, Co–Co 3.52 Å and Si–Si 3.52 Å.", "Formation energy: −2.388 eV per atom, from ferromagnetic hcp Co (space group P6_3/mmc), fcc Al (space group Fm-3m), Si (space group Fd-3m) and O₂ molecules.", "Magnetism: antiferromagnetic, with no net moment. Spins are parallel out to 3.52 Å, and opposed in all of the Co–Co pairs at 5.38 Å and in all at 5.76 Å. The moments within atomic spheres, whose radii are about 0.4 of each atom's shortest bond and so grow with it, are Co ±2.55, O ±0.07 μB. A doubled cell would be over our limit of 80 atoms, so spins that are one cell apart were parallel in every start.", "This is the lowest state found from five collinear starts. On the structure relaxed from parallel spins, rougher runs with fewer k-points give the states these energies in meV per Co, by the share of Co–Co pairs that are opposed: this order (none at 3.52 Å, all at 5.38 Å and all at 5.76 Å), −4.8; half at 3.52 Å, half at 5.38 Å and none at 5.76 Å, −0.4; parallel, 0; half at 3.52 Å, half at 5.38 Å and all at 5.76 Å, +3.8. With the full k-points, and relaxed only where that promised a gain, this state lies 4.8 meV per Co below parallel spins. Relaxing this order promised next to no gain, so its structure is the one to which the parallel start relaxed. The list leaves out the state without moments, which lies at +1865.", "Band gap (optB88-vdW): 1.09 eV, direct, at H."]}, "run_times": {"this_calculation": ["The learned potential PET-OMat, first guess at the structure, which DFT may not use (80 atoms): 12 s on 4 vCPUs (Intel Xeon).", "VASP, optB88-vdW single point, 8 runs (80 atoms): from 5.0 min (2×2×2 k-mesh, spin-polarised, light settings) to 12 min (3×3×3 k-mesh, spin-polarised) on 32 vCPUs, summing to 61 min.", "The learned potential PET-OMat, finite-difference Hessian to precondition DFT's relaxation (80 atoms): 18 s on 4 vCPUs (AMD EPYC).", "VASP, optB88-vdW relaxation (80 atoms, 2×2×2 k-mesh, spin-polarised, 4 steps): 48 min on 32 vCPUs (AMD EPYC).", "VASP, optB88-vdW single point with band energies (80 atoms, 3×3×3 k-mesh, bands at 42 k-points, spin-polarised): 2.2 h on 32 vCPUs (AMD EPYC).", "Together these used 129 vCPU-hours."]}}